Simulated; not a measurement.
{"material": "amorphous SiO₂/largely crystalline HfO₂ with an oxide layer of 75% Sc and 25% Ti", "family": "dipole layers between amorphous silica and largely crystalline hafnia", "design": {"dopant": "Ti", "codopant": "Sc", "share": 75}, "added_cations_1e14_per_cm2": {"Sc": 5.44, "Ti": 1.81}, "method": "Learned potentials made this structure. NEP89 quenched the two films, and PET-MAD relaxed them, and then, with every mass set to 25 u, melted the middle of the stack at 5000 K, held it at 3200 K for 4.5 ps, cooled it to 1400 K in 9 ps and then to 100 K, and relaxed it. r²SCAN at 500 eV (PAW, Γ point, dipole correction) then relaxed it for up to 12 steps, towards 0.12 eV/Å. Atoms tagged 0 stayed where the potentials put them, and those tagged 2 moved as one body. The undoped stacks' and crystalline oxides' values were calculated beforehand in the DFT code, with the same PAW files. A threshold shift is the vacuum step of a blank, which is the same stack with a layer of HfO₂, less this stack's.", "check_against_measurements": "This method missed its check: for six elements, differences between mean shifts were 0.32 V off, where 0.25 was allowed and predicting no change gives 0.44. That supports a large change's direction, and not its size. The other quantities are unchecked. Measured with Sc alone, in other stacks: −0.05 V for a whole film of its oxide, with fixed charge taken out (Adachi et al., ECS Transactions 11(4), 157, 2007). Measured with Ti alone, in other stacks: about +0.25 V for 1 nm of its oxide (Maeng et al., Applied Physics Letters 96, 082905, 2010).", "limits": "There is no silicon channel, gate metal or fixed charge, and the layer was put at the interface by hand. The potentials have no explicit long-range electrostatics. PET-MAD's energies favour large dipoles more than r²SCAN's do, so it probably exaggerates differences between layers. The slab's free faces can set its gap. The melt's height is fixed by an assumed volume for each oxide, which the added thickness mostly repeats.", "note": "This is one small glass. Its step scatters from glass to glass by 0.6 to 1.2 V, depending on the layer, so only the mean of many is a prediction. A state's shares are as the DFT code divides it among the atoms, and another division would give other shares.", "zero_of_the_shifts": "The blank only adds HfO₂ to HfO₂, which should shift nothing, yet its vacuum step lies 0.26 ± 0.05 V from that of the stack with no layer, for an unknown cause. So the zero of these shifts is unsure by about that much, and those from the blank were mostly more negative than the measured ones. This layer's mean shift is negative from the blank and positive from the stack with no layer, so the calculation doesn't show which way it moves a threshold.", "threshold_shift_of_all_cells_V": {"mean": -0.134, "standard_error": 0.06, "cells": 128, "mean_from_the_stack_with_no_layer": 0.131}, "r2SCAN": {"vacuum_step_hafnia_less_silica_eV": -1.323, "slab_gap_eV": 3.381, "highest_filled_state_shares": {"O": 0.94, "Si": 0.0, "Hf": 0.03, "Ti": 0.0, "Sc": 0.02}, "lowest_empty_state_shares": {"O": 0.2, "Si": 0.0, "Hf": 0.04, "Ti": 0.7, "Sc": 0.06}, "threshold_shift_V": -0.517, "largest_force_left_eV_per_angstrom": 0.107, "dopants": {"Sc": {"effective_coordination_number": 4.57, "oxygen_bond_angstrom": 2.051, "share_of_its_oxygens_on_Si": 0.43, "share_of_its_oxygens_on_Hf": 0.43}, "Ti": {"effective_coordination_number": 4.64, "oxygen_bond_angstrom": 1.903, "share_of_its_oxygens_on_Si": 0.1, "share_of_its_oxygens_on_Hf": 0.5}}, "Si_O_Si_bridges": 41, "oxygens_on_one_Si": 13, "O_O_bonds": 0}, "structure_from_the_learned_potentials": {"cell_angstrom": [10.5, 10.5, 29.0], "elements": "O Si O Si O O Si Si O Si O Si O O O O Si O O O O Si Si O O O Si O O O O O Si O O O O Si O O O O Si O O Si Si Si O O O Si O O Si O O O O O O Si Si O O O O O Si Si Si Si O Hf O O Hf O O O Hf Hf O O O Hf O Hf O Hf O O Hf O O O O Hf O O O O O Hf Hf O O Hf Hf O O Hf Hf O Hf O O Hf O O O O O O O O Hf O Hf O Hf O O O O O O Hf O O O Hf Hf Hf Ti O O Sc O Sc O O O O Sc Sc O O O Ti O Sc Sc O O", "tags": "001110000111110001010111100110010101011101101011111100110110000000000011112222222112121111212222121111112121222222222121111222211122121211112111111111111111111111111", "positions_angstrom": [[10.264, 2.8, 5.618], [2.263, 7.018, 7.162], [5.569, 5.529, 12.647], [8.598, 0.605, 13.731], [5.09, 0.488, 12.878], [3.798, 2.827, 8.407], [10.419, 5.594, 7.658], [8.931, 3.667, 6.126], [3.517, 6.931, 6.159], [0.21, 9.049, 14.497], [5.147, 1.636, 10.242], [3.903, 2.736, 9.995], [0.796, 8.08, 13.332], [8.304, 1.594, 14.986], [2.628, 7.058, 8.743], [5.298, 7.05, 7.983], [6.586, 6.3, 8.575], [7.455, 9.953, 13.586], [7.691, 7.498, 8.64], [8.758, 6.603, 10.916], [1.378, 5.684, 6.979], [2.977, 9.59, 15.901], [6.105, 9.776, 12.71], [8.959, 2.382, 9.978], [0.69, 0.367, 11.112], [4.754, 1.205, 6.466], [3.985, 2.627, 6.803], [6.511, 9.892, 11.018], [0.26, 2.829, 11.783], [5.816, 10.239, 8.436], [1.142, 0.468, 6.248], [5.513, 8.333, 12.912], [9.658, 3.0, 8.688], [2.471, 6.086, 13.819], [2.437, 2.69, 6.254], [2.114, 4.014, 18.525], [10.167, 6.987, 8.434], [1.123, 6.504, 12.936], [4.306, 4.09, 10.745], [2.188, 1.543, 13.04], [7.506, 3.908, 5.34], [2.08, 8.733, 10.643], [5.826, 0.263, 9.932], [3.308, 9.922, 7.558], [8.574, 1.366, 12.316], [5.055, 7.336, 6.396], [0.741, 9.569, 10.177], [9.084, 7.453, 9.612], [6.22, 5.702, 10.027], [8.279, 3.915, 12.035], [9.78, 8.845, 10.15], [5.057, 5.502, 11.122], [1.452, 8.335, 6.654], [1.031, 9.946, 8.654], [2.529, 7.196, 10.373], [2.543, 2.134, 10.545], [5.306, 8.948, 6.172], [3.982, 6.76, 10.997], [3.006, 6.359, 17.402], [5.923, 6.235, 5.53], [10.247, 4.506, 8.84], [1.723, 9.815, 7.233], [6.281, 4.722, 6.102], [6.855, 5.044, 7.591], [4.933, 3.802, 6.174], [8.547, 2.899, 7.509], [9.44, 5.187, 6.436], [0.447, 2.175, 8.103], [0.943, 2.064, 6.533], [4.836, 10.209, 7.13], [1.423, 1.703, 11.667], [9.15, 2.678, 11.581], [4.73, 5.919, 15.447], [5.918, 0.478, 19.169], [0.655, 6.265, 23.596], [0.65, 8.707, 23.658], [9.404, 2.319, 23.235], [2.4, 6.314, 21.638], [4.15, 6.264, 23.595], [2.402, 1.067, 21.654], [2.401, 7.56, 23.227], [8.084, 1.853, 16.941], [4.011, 4.68, 20.042], [9.401, 9.039, 21.845], [5.059, 2.815, 15.025], [5.904, 2.319, 23.235], [0.561, 2.335, 19.621], [5.934, 4.163, 18.902], [5.689, 8.972, 18.405], [2.489, 9.146, 19.404], [5.898, 6.318, 21.637], [3.636, 0.543, 15.634], [0.654, 4.902, 22.12], [2.402, 3.785, 21.838], [7.652, 8.707, 23.66], [0.652, 3.464, 23.654], [4.656, 3.953, 17.28], [9.401, 7.563, 23.228], [3.748, 7.556, 19.747], [7.791, 7.496, 20.024], [0.799, 10.152, 20.018], [3.908, 8.403, 15.281], [10.094, 1.094, 17.408], [9.484, 3.532, 19.5], [4.152, 10.154, 22.136], [4.972, 2.403, 19.569], [9.404, 6.315, 21.641], [8.299, 8.473, 16.907], [7.653, 10.155, 22.138], [5.903, 3.79, 21.84], [7.653, 1.022, 23.613], [2.402, 2.317, 23.236], [0.652, 10.154, 22.136], [9.406, 3.785, 21.836], [7.655, 4.901, 22.117], [0.655, 1.02, 23.612], [4.15, 8.705, 23.656], [9.488, 0.25, 19.175], [4.153, 1.019, 23.611], [0.565, 5.357, 15.947], [5.722, 6.191, 18.482], [4.124, 10.284, 20.048], [9.016, 6.455, 17.655], [5.903, 9.043, 21.848], [7.655, 3.464, 23.65], [5.902, 1.071, 21.654], [5.901, 7.561, 23.227], [8.182, 2.01, 19.09], [5.892, 7.629, 19.883], [6.625, 7.699, 16.256], [4.152, 4.901, 22.119], [2.401, 9.04, 21.845], [7.71, 4.601, 19.977], [9.403, 1.066, 21.655], [1.172, 7.547, 19.41], [7.65, 6.267, 23.591], [7.156, 3.795, 17.214], [2.429, 5.92, 19.271], [0.309, 5.179, 19.939], [7.885, 10.385, 17.421], [4.151, 3.462, 23.652], [4.786, 7.515, 16.984], [2.916, 2.665, 19.766], [9.636, 7.024, 19.54], [9.368, 5.171, 16.328], [10.314, 5.659, 13.222], [3.07, 9.176, 17.486], [1.112, 2.503, 17.377], [1.459, 9.546, 15.407], [2.585, 5.13, 15.815], [7.586, 10.254, 20.072], [8.079, 5.142, 14.977], [1.49, 6.372, 11.318], [9.707, 3.617, 17.441], [4.416, 6.932, 13.693], [3.896, 1.557, 13.914], [2.86, 1.571, 18.092], [9.575, 8.35, 15.426], [2.488, 3.085, 15.932], [4.203, 2.294, 16.711], [5.853, 1.418, 17.352], [8.466, 5.683, 12.678], [6.133, 4.456, 15.572], [9.536, 8.815, 18.562], [10.033, 10.378, 13.879]]}, "structure_after_r2SCAN": {"cell_angstrom": [10.5, 10.5, 29.0], "elements": "O Si O Si O O Si Si O Si O Si O O O O Si O O O O Si Si O O O Si O O O O O Si O O O O Si O O O O Si O O Si Si Si O O O Si O O Si O O O O O O Si Si O O O O O Si Si Si Si O Hf O O Hf O O O Hf Hf O O O Hf O Hf O Hf O O Hf O O O O Hf O O O O O Hf Hf O O Hf Hf O O Hf Hf O Hf O O Hf O O O O O O O O Hf O Hf O Hf O O O O O O Hf O O O Hf Hf Hf Ti O O Sc O Sc O O O O Sc Sc O O O Ti O Sc Sc O O", "tags": "001110000111110001010111100110010101011101101011111100110110000000000011112222222112121111212222121111112121222222222121111222211122121211112111111111111111111111111", "positions_angstrom": [[10.264, 2.8, 5.618], [2.263, 7.018, 7.162], [5.557, 5.364, 12.618], [8.58, 0.529, 13.601], [4.978, 0.119, 12.732], [3.798, 2.827, 8.407], [10.419, 5.594, 7.658], [8.931, 3.667, 6.126], [3.517, 6.931, 6.159], [0.154, 8.963, 14.363], [5.048, 1.538, 10.276], [3.851, 2.679, 9.986], [0.711, 7.989, 13.194], [8.29, 1.577, 14.795], [2.628, 7.058, 8.743], [5.298, 7.05, 7.983], [6.586, 6.3, 8.575], [7.439, 9.875, 13.538], [7.691, 7.498, 8.64], [8.726, 6.57, 10.882], [1.378, 5.684, 6.979], [2.962, 9.467, 15.684], [6.159, 9.554, 12.601], [8.944, 2.355, 9.942], [0.67, 0.333, 11.097], [4.754, 1.205, 6.466], [3.985, 2.627, 6.803], [6.585, 9.813, 10.945], [0.187, 2.779, 11.811], [5.816, 10.239, 8.436], [1.142, 0.468, 6.248], [5.752, 8.043, 12.755], [9.658, 3.0, 8.688], [2.408, 6.007, 13.667], [2.437, 2.69, 6.254], [2.104, 3.852, 18.313], [10.167, 6.987, 8.434], [1.039, 6.41, 12.822], [4.282, 4.024, 10.724], [2.175, 1.513, 12.985], [7.506, 3.908, 5.34], [2.074, 8.692, 10.653], [5.816, 0.219, 9.943], [3.308, 9.922, 7.558], [8.509, 1.26, 12.177], [5.055, 7.336, 6.396], [0.74, 9.535, 10.172], [9.078, 7.441, 9.605], [6.188, 5.685, 10.011], [8.191, 3.836, 11.992], [9.783, 8.816, 10.156], [5.042, 5.416, 11.101], [1.452, 8.335, 6.654], [1.031, 9.946, 8.654], [2.501, 7.151, 10.364], [2.45, 2.149, 10.495], [5.306, 8.948, 6.172], [3.933, 6.67, 11.039], [2.959, 6.228, 17.172], [5.923, 6.235, 5.53], [10.247, 4.506, 8.84], [1.723, 9.815, 7.233], [6.281, 4.722, 6.102], [6.855, 5.044, 7.591], [4.933, 3.802, 6.174], [8.547, 2.899, 7.509], [9.44, 5.187, 6.436], [0.447, 2.175, 8.103], [0.943, 2.064, 6.533], [4.836, 10.209, 7.13], [1.369, 1.683, 11.64], [9.09, 2.621, 11.544], [4.662, 5.803, 15.257], [5.949, 0.333, 18.902], [0.67, 6.12, 23.336], [0.665, 8.562, 23.398], [9.419, 2.174, 22.975], [2.416, 6.169, 21.378], [4.165, 6.119, 23.335], [2.417, 0.922, 21.394], [2.416, 7.415, 22.967], [8.032, 1.763, 16.74], [4.025, 4.554, 19.788], [9.416, 8.894, 21.585], [5.035, 2.69, 14.787], [5.918, 2.174, 22.976], [0.517, 2.177, 19.365], [5.912, 4.029, 18.656], [5.742, 8.824, 18.18], [2.496, 9.004, 19.165], [5.913, 6.173, 21.377], [3.607, 0.422, 15.419], [0.669, 4.757, 21.86], [2.416, 3.64, 21.578], [7.667, 8.562, 23.4], [0.667, 3.319, 23.394], [4.631, 3.834, 17.04], [9.416, 7.418, 22.968], [3.759, 7.414, 19.461], [7.807, 7.406, 19.81], [0.815, 10.02, 19.768], [3.886, 8.299, 15.028], [10.054, 0.968, 17.162], [9.466, 3.406, 19.271], [4.167, 10.009, 21.876], [4.942, 2.255, 19.312], [9.419, 6.17, 21.381], [8.199, 8.368, 16.725], [7.668, 10.01, 21.878], [5.918, 3.645, 21.581], [7.668, 0.877, 23.353], [2.417, 2.172, 22.976], [0.667, 10.009, 21.877], [9.42, 3.64, 21.576], [7.67, 4.756, 21.857], [0.67, 0.875, 23.352], [4.165, 8.56, 23.396], [9.499, 0.135, 18.939], [4.168, 0.874, 23.351], [0.529, 5.224, 15.784], [5.723, 6.05, 18.234], [4.143, 10.138, 19.792], [8.96, 6.34, 17.434], [5.918, 8.898, 21.588], [7.67, 3.319, 23.391], [5.917, 0.926, 21.394], [5.916, 7.416, 22.967], [8.15, 1.898, 18.869], [5.907, 7.467, 19.647], [6.56, 7.582, 16.009], [4.166, 4.756, 21.859], [2.416, 8.895, 21.585], [7.703, 4.487, 19.726], [9.418, 0.921, 21.395], [1.174, 7.419, 19.166], [7.665, 6.122, 23.331], [7.123, 3.688, 16.966], [2.416, 5.768, 19.032], [0.305, 5.046, 19.675], [7.817, 10.289, 17.231], [4.166, 3.317, 23.392], [4.739, 7.382, 16.782], [2.898, 2.485, 19.524], [9.638, 6.907, 19.286], [9.32, 5.055, 16.122], [10.245, 5.555, 13.125], [3.124, 9.035, 17.256], [1.069, 2.372, 17.126], [1.419, 9.406, 15.277], [2.545, 5.007, 15.591], [7.609, 10.129, 19.83], [8.015, 5.084, 14.784], [1.409, 6.301, 11.205], [9.664, 3.491, 17.22], [4.383, 6.847, 13.531], [3.94, 1.4, 13.705], [2.807, 1.415, 17.847], [9.495, 8.277, 15.262], [2.462, 2.968, 15.727], [4.156, 2.179, 16.49], [5.822, 1.312, 17.108], [8.377, 5.622, 12.622], [6.08, 4.352, 15.309], [9.527, 8.701, 18.324], [10.023, 10.323, 13.759]]}, "run_times": ["melt and quench of 2 cells with the learned potential PET-MAD, 64 runs (165 atoms): 2,443 to 5,454 s each on 4 vCPUs (AMD EPYC, Intel Xeon).", "r²SCAN relaxation, 128 runs (165 atoms): 82 to 1,142 s each on 16 vCPUs (AMD EPYC, Intel Xeon).", "HSE06 single point, 4 runs (165 atoms): 401 to 666 s each on 16 vCPUs (AMD EPYC)."]}